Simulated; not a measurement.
{"formula": "Tl3BrCl2", "space_group": "Immm", "property": "electric field gradients and quadrupole couplings", "method": {"name": "r²SCAN+rVV10", "program": "dft", "known_error": "In our tests on 74 crystals, 83 quadrupole couplings of various elements lay typically 10% from the measured ones, and within 25% four times in five, though small ones can be far off."}, "notes": ["The gradients are for atoms at rest. Vzz is the tensor's principal value of largest size. A coupling is the size of eQVzz/h, for the isotope's tabulated quadrupole moment Q (Stone, IAEA, INDC(NDS)-0833, 2021). A site's number counts its element's sites in the structure's order.", "Spin–orbit coupling is left out, which can move the gradients at and beside Tl. In our tests it moved some heavy elements' by next to nothing, and Bi's in Bi₂Se₃ by over half.", "We haven't compared a gradient at Tl1 and Tl2 with measurement, so the known error doesn't cover it.", "The remaining notes are on the crystal's structure and ground state.", "Without spin–orbit coupling, the gap in r²SCAN+rVV10 of a halide of Tl or Pb is typically about 10% too narrow.", "With spin–orbit coupling a gap in r²SCAN+rVV10 is usually too narrow, so it needn't be nearer the real one than the gap without."], "values": {"sites": {"Tl1": {"Vzz_1e21_V_per_m2": -5.05, "asymmetry": 0.18}, "Tl2": {"Vzz_1e21_V_per_m2": 2.9, "asymmetry": 0.07}, "Br": {"Vzz_1e21_V_per_m2": 0.93, "asymmetry": 0.51, "isotope": "79Br", "quadrupole_coupling_size_MHz": 6.94, "highest_NQR_line_MHz": 3.62}, "Cl": {"Vzz_1e21_V_per_m2": -0.21, "asymmetry": 0.65, "Vzz_axis": "along c", "isotope": "35Cl", "quadrupole_coupling_size_MHz": 0.419, "highest_NQR_line_MHz": 0.224}}}, "structure": {"cell": {"a": 4.561, "b": 6.453, "c": 13.636}, "sites": [["Tl", "2a", 0, 0, 0], ["Tl", "4i", 0, 0, 0.3252], ["Br", "2d", 0.5, 0, 0.5], ["Cl", "4j", 0.5, 0, 0.164]], "relaxed_in": "r²SCAN+rVV10", "starting_structure": "a calculated one from the Alexandria database"}, "ground_state": {"method": "r²SCAN+rVV10", "program": "dft", "energy_above_hull_meV_per_atom": 40, "magnetic_order": "none"}, "notes_on_the_results": {"notes": ["By Löwdin's projections, Cl's p orbital along the axis of Vzz holds 1.82 electrons, and the two across it 1.81 each on average. These counts move charge from anions to cations, so they compare only between sites with like neighbours, and to about 0.03 electron. In our tests an imbalance of under 0.2 electron followed the gradient poorly."]}, "run_times": {"this_property": ["r²SCAN+rVV10 single point with electric field gradients (6 atoms, 192 k-points): 11 s on 4 vCPUs (Intel Xeon).", "r²SCAN+rVV10 single point (6 atoms, 192 k-points): 15 s on 4 vCPUs (Intel Xeon).", "Together these used 1.7 vCPU-minutes."]}}